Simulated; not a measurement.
{"material": "amorphous Y₂O₃ on monolayer MoTe₂", "family": "amorphous insulators on monolayer channels", "design": {"channel": "MoTe2", "host": "Y", "guest": null, "share": 0.2, "nitrogen": 0}, "what": "one periodic stack of amorphous Y₂O₃ and monolayer MoTe₂, with two interfaces", "formula": "Mo12Y54H8O85Te24", "method": "A stack is periodic, with one perfect trigonal prismatic sheet of 12 formula units between the two faces of a film of the insulator. The film was melted and quenched alone by the learned potential PET-MAD, with every mass set to 25 u, and four hydrogens on each face, which extra anions balance (two H₂O in an oxide). Restraints kept it within 21 Å, the anions apart, and each hydrogen on an anion near its face. That potential, with D3's dispersion, laid the sheet on the film and set the stack's height. Then r²SCAN+rVV10 relaxed its atoms for up to about eight steps at Γ, and r²SCAN at one other k-point lined up the sheet and the film's middle by the potentials at their atoms. The insulator's edges are medians over 6 cells of the glass alone, which PET-MAD quenched and r²SCAN relaxed. They are from PBE0 with 1/ε∞ of exact exchange, in one snapshot of PET-MAD's zero-point and 300 K vibrations. The sheet is cut from the 2H crystal, as r²SCAN+rVV10 relaxes that. Its edges are the free sheet's in HSE06, each moved as spin–orbit coupling moves r²SCAN's. The code is our DFT code, but for the crystal, the spin–orbit shifts and the glass's ε∞, which are VASP's.", "check_against_measurements": {"summary": "This method failed its check, against 20 barriers for holes by photoemission on MoS₂ and WS₂ of one or more layers. A change of insulator was 1.31 eV off (root mean square), where 0.5 was allowed and predicting no change gives 1.28. The values were 1.0 eV off, and the worst, one each of TiO₂ and ZnO, 2.5 eV. Three changes of channel on silica were 0.95 eV off, against 0.57. Six conduction edges by internal photoemission were from 0.4 eV too low to 1.4 eV too high. These figures are from before hydrogen was tethered to the anions in the melt. The channel's gap, which the barrier for electrons subtracts, is unchecked, as are the density, the permittivity and the bonds.", "properties": {}}, "caveats": ["The barriers rest on the dipoles of the film's faces, which the potential and the assumed amount of hydrogen set, and the standard errors leave that out. The potential feels no long-range field, and nothing keeps a film unpolarised. So a stack's barriers are for the film's middle, between faces whose own can differ by 2 eV. An insulator that is grown on a sheet may meet it quite differently, and its screening of the sheet's gap isn't included.", "A stack has a gap if r²SCAN gives it over 0.3 eV at its one k-point. The others are averaged in, and the mean is unsound if they are the majority.", "By our own rule, a cell is partly crystallised if its cations' strongest Bragg peak is over half a perfect crystal's. Glassy ones have 0.15 to 0.4 of it, and some lie between.", "The hybrid's gaps of these glasses can miss those of real films by about 2 eV either way. Silica's is 9.9 eV against a measured 8.9 (Afanas'ev and Stesmans, 2000).", "The quick quench leaves defects in some films, such as molecules of water, or silicon with under four anions."], "this_stack": {"electron_barrier_ev": 2.714, "hole_barrier_ev": 1.377, "r2scan_gap_at_one_k_point_ev": 1.476}, "mean_of_all_stacks": {"electron_barrier_ev": 2.704, "hole_barrier_ev": 1.387, "percent_with_a_gap": 100.0}, "partly_crystallised": false, "strongest_bragg_peak_of_the_cations": 0.356, "closest_pair_across_without_hydrogen": {"atoms": "Te–O", "angstrom": 2.9}, "hydrogens_on_no_anion": 0, "oxygens_with_two_or_more_hydrogens": 0, "quench_ps": 15.0, "structure_from_learned_potential": {"lattice_angstrom": [[12.271, 0.0, 0.0], [-6.135, 10.627, 0.0], [0.0, 0.0, 26.46]], "sites_fractional": [["Mo", 0.161, 0.6522, 0.06], ["Te", 0.8275, 0.317, 0.9913], ["Te", 0.8295, 0.3152, 0.1255], ["Mo", 0.3278, 0.9861, 0.0611], ["Te", 0.9944, 0.6548, 0.9933], ["Te", 0.9937, 0.6495, 0.1282], ["Mo", 0.1616, 0.1528, 0.0611], ["Te", 0.8282, 0.8249, 0.9976], ["Te", 0.8254, 0.8192, 0.13], ["Mo", 0.3287, 0.4868, 0.0599], ["Te", 0.9946, 0.1505, 0.992], ["Te", 0.9971, 0.1563, 0.1286], ["Mo", 0.4948, 0.818, 0.0605], ["Te", 0.1627, 0.4877, 0.9906], ["Te", 0.1609, 0.4853, 0.1273], ["Mo", 0.4918, 0.3159, 0.0604], ["Te", 0.16, 0.9846, 0.9939], ["Te", 0.1616, 0.9861, 0.1298], ["Mo", 0.6583, 0.6528, 0.0615], ["Te", 0.3273, 0.3181, 0.9925], ["Te", 0.3289, 0.321, 0.1288], ["Mo", 0.8275, 0.9904, 0.0624], ["Te", 0.4953, 0.6528, 0.9921], ["Te", 0.4926, 0.6518, 0.1293], ["Mo", 0.6591, 0.1504, 0.0593], ["Te", 0.3285, 0.82, 0.9928], ["Te", 0.3275, 0.8179, 0.128], ["Mo", 0.8293, 0.484, 0.0592], ["Te", 0.4922, 0.1507, 0.9921], ["Te", 0.4951, 0.152, 0.1289], ["Mo", 0.9945, 0.8195, 0.0625], ["Te", 0.6586, 0.4842, 0.9932], ["Te", 0.6625, 0.4847, 0.1253], ["Mo", 0.9969, 0.3192, 0.0584], ["Te", 0.6615, 0.9847, 0.9926], ["Te", 0.6578, 0.9861, 0.129], ["Y", 0.87, 0.035, 0.3213], ["O", 0.0839, 0.2908, 0.6299], ["O", 0.4255, 0.9423, 0.3323], ["Y", 0.0805, 0.3999, 0.6987], ["Y", 0.419, 0.4951, 0.2807], ["O", 0.0424, 0.9996, 0.8178], ["O", 0.9231, 0.6684, 0.6282], ["O", 0.1105, 0.5836, 0.548], ["O", 0.4234, 0.7467, 0.388], ["Y", 0.9265, 0.7087, 0.8339], ["O", 0.7375, 0.1176, 0.3378], ["O", 0.4168, 0.5783, 0.4687], ["O", 0.9038, 0.3872, 0.3252], ["Y", 0.2257, 0.8936, 0.4019], ["O", 0.8013, 0.7926, 0.6857], ["Y", 0.1082, 0.4038, 0.3145], ["Y", 0.9318, 0.8538, 0.6136], ["O", 0.4561, 0.8054, 0.561], ["O", 0.8013, 0.4754, 0.4061], ["Y", 0.6419, 0.4163, 0.2416], ["Y", 0.7798, 0.2812, 0.3891], ["O", 0.2091, 0.2162, 0.4317], ["O", 0.2187, 0.8209, 0.6935], ["O", 0.0319, 0.9997, 0.3539], ["Y", 0.9152, 0.4936, 0.5896], ["O", 0.3193, 0.0909, 0.376], ["O", 0.7171, 0.0476, 0.5627], ["O", 0.8635, 0.247, 0.8058], ["O", 0.8252, 0.4264, 0.2229], ["O", 0.4349, 0.8019, 0.6646], ["O", 0.2617, 0.8458, 0.5771], ["Y", 0.8965, 0.8446, 0.4132], ["Y", 0.3413, 0.3714, 0.482], ["O", 0.729, 0.6655, 0.4344], ["O", 0.1142, 0.9579, 0.5665], ["O", 0.6065, 0.2195, 0.2531], ["Y", 0.8171, 0.3902, 0.7767], ["O", 0.5872, 0.2444, 0.3712], ["Y", 0.2081, 0.184, 0.3514], ["O", 0.3104, 0.9998, 0.4712], ["Y", 0.0474, 0.8898, 0.2952], ["Y", 0.254, 0.5989, 0.4389], ["O", 0.0271, 0.5164, 0.7575], ["O", 0.4644, 0.1066, 0.646], ["O", 0.8494, 0.2189, 0.4519], ["O", 0.5534, 0.5886, 0.3423], ["Y", 0.6096, 0.4396, 0.365], ["Y", 0.3914, 0.4518, 0.6417], ["O", 0.2421, 0.3379, 0.3037], ["Y", 0.5403, 0.9828, 0.6127], ["O", 0.0047, 0.3305, 0.2424], ["Y", 0.6134, 0.31, 0.6816], ["O", 0.8986, 0.3116, 0.5645], ["O", 0.3433, 0.2564, 0.6188], ["Y", 0.3883, 0.5188, 0.7786], ["O", 0.81, 0.6698, 0.904], ["Y", 0.2737, 0.6833, 0.6071], ["O", 0.5722, 0.4672, 0.6749], ["O", 0.6381, 0.307, 0.4943], ["O", 0.5001, 0.3901, 0.4335], ["Y", 0.5212, 0.6707, 0.5416], ["Y", 0.4673, 0.1857, 0.4432], ["O", 0.2393, 0.7598, 0.4621], ["O", 0.5519, 0.6462, 0.6241], ["Y", 0.1374, 0.1538, 0.6066], ["O", 0.0213, 0.2188, 0.36], ["O", 0.76, 0.7678, 0.5648], ["O", 0.6968, 0.3851, 0.6054], ["O", 0.4822, 0.3408, 0.2981], ["O", 0.9658, 0.7541, 0.7555], ["Y", 0.7405, 0.1103, 0.7414], ["O", 0.7797, 0.5205, 0.8203], ["O", 0.2882, 0.46, 0.705], ["O", 0.9095, 0.0728, 0.7482], ["O", 0.1367, 0.7756, 0.3279], ["O", 0.8047, 0.0702, 0.2465], ["Y", 0.4206, 0.916, 0.5016], ["O", 0.6262, 0.8245, 0.4813], ["Y", 0.1137, 0.3965, 0.5522], ["O", 0.8819, 0.8878, 0.2674], ["O", 0.5747, 0.9204, 0.7649], ["O", 0.1478, 0.5667, 0.3682], ["O", 0.141, 0.227, 0.5306], ["O", 0.6516, 0.2287, 0.7455], ["Y", 0.7317, 0.7049, 0.296], ["Y", 0.6206, 0.8001, 0.6778], ["Y", 0.3776, 0.821, 0.7379], ["O", 0.7264, 0.8706, 0.3655], ["Y", 0.014, 0.6523, 0.7002], ["Y", 0.7213, 0.1922, 0.5131], ["O", 0.9036, 0.7446, 0.3449], ["O", 0.1547, 0.4092, 0.4696], ["Y", 0.7947, 0.2452, 0.2628], ["Y", 0.2551, 0.9676, 0.6374], ["Y", 0.7952, 0.9403, 0.5254], ["O", 0.6931, 0.011, 0.6652], ["Y", 0.1376, 0.5335, 0.8217], ["O", 0.0904, 0.9884, 0.6694], ["O", 0.7945, 0.4901, 0.7112], ["O", 0.2954, 0.581, 0.2803], ["O", 0.5189, 0.0871, 0.5479], ["O", 0.8036, 0.9826, 0.8534], ["Y", 0.0252, 0.2139, 0.4435], ["O", 0.24, 0.0752, 0.2768], ["Y", 0.9641, 0.9297, 0.7357], ["Y", 0.8659, 0.1602, 0.623], ["O", 0.7565, 0.5329, 0.303], ["Y", 0.7157, 0.5107, 0.481], ["O", 0.8884, 0.5976, 0.5267], ["Y", 0.6942, 0.5768, 0.6087], ["O", 0.5597, 0.6835, 0.7436], ["Y", 0.1633, 0.0572, 0.4914], ["Y", 0.2974, 0.7276, 0.3229], ["O", 0.3619, 0.2147, 0.5099], ["Y", 0.6304, 0.8086, 0.8144], ["O", 0.5619, 0.4876, 0.5449], ["O", 0.5646, 0.0514, 0.4452], ["Y", 0.4984, 0.2566, 0.5675], ["Y", 0.9375, 0.5806, 0.347], ["O", 0.0621, 0.8516, 0.4503], ["O", 0.309, 0.6586, 0.7862], ["O", 0.9482, 0.0092, 0.4681], ["O", 0.0836, 0.5449, 0.6499], ["Y", 0.9794, 0.1681, 0.8181], ["O", 0.3126, 0.5252, 0.5784], ["O", 0.7558, 0.7293, 0.8104], ["O", 0.5991, 0.5752, 0.2374], ["O", 0.0675, 0.6496, 0.8642], ["Y", 0.0968, 0.7508, 0.5194], ["O", 0.1565, 0.37, 0.809], ["Y", 0.6247, 0.5492, 0.8578], ["Y", 0.7003, 0.5977, 0.7407], ["Y", 0.5717, 0.6946, 0.4145], ["O", 0.8772, 0.2715, 0.6905], ["Y", 0.5805, 0.9578, 0.378], ["O", 0.5329, 0.4633, 0.7885], ["O", 0.9255, 0.0273, 0.5966], ["O", 0.5067, 0.633, 0.8517], ["Y", 0.4544, 0.1363, 0.309], ["H", 0.0285, 0.2838, 0.2203], ["H", 0.9113, 0.4917, 0.2199], ["H", 0.2451, 0.1228, 0.2471], ["H", 0.8211, 0.0251, 0.2208], ["H", 0.0719, 0.6576, 0.9006], ["H", 0.8483, 0.9405, 0.8642], ["H", 0.8108, 0.7423, 0.9185], ["H", 0.1276, 0.0242, 0.8265]]}, "structure_after_r2scan": {"lattice_angstrom": [[12.271, 0.0, 0.0], [-6.135, 10.627, 0.0], [0.0, 0.0, 26.46]], "sites_fractional": [["Mo", 0.0503, 0.5683, 0.0641], ["Te", 0.7199, 0.2353, 0.9952], ["Te", 0.7184, 0.2331, 0.1295], ["Mo", 0.2195, 0.9068, 0.0633], ["Te", 0.8866, 0.5697, 0.9951], ["Te", 0.8842, 0.5727, 0.1307], ["Mo", 0.0516, 0.0686, 0.0634], ["Te", 0.7148, 0.7381, 0.9981], ["Te", 0.7186, 0.7383, 0.131], ["Mo", 0.2207, 0.4075, 0.0639], ["Te", 0.8868, 0.0706, 0.9953], ["Te", 0.889, 0.0727, 0.1316], ["Mo", 0.3899, 0.736, 0.0645], ["Te", 0.0544, 0.4059, 0.995], ["Te", 0.0532, 0.4049, 0.1324], ["Mo", 0.3853, 0.2337, 0.0619], ["Te", 0.0529, 0.9042, 0.9947], ["Te", 0.0519, 0.9028, 0.1318], ["Mo", 0.5484, 0.5679, 0.0643], ["Te", 0.2178, 0.2379, 0.9959], ["Te", 0.2201, 0.2371, 0.1306], ["Mo", 0.719, 0.9087, 0.0642], ["Te", 0.386, 0.5705, 0.9951], ["Te", 0.3862, 0.5693, 0.1338], ["Mo", 0.5486, 0.0665, 0.0624], ["Te", 0.221, 0.7369, 0.9979], ["Te", 0.2196, 0.7379, 0.131], ["Mo", 0.7205, 0.4034, 0.0628], ["Te", 0.3848, 0.0685, 0.9937], ["Te", 0.3861, 0.0706, 0.1317], ["Mo", 0.8868, 0.738, 0.0624], ["Te", 0.553, 0.4042, 0.9949], ["Te", 0.55, 0.3988, 0.1291], ["Mo", 0.8898, 0.2381, 0.063], ["Te", 0.552, 0.9022, 0.9947], ["Te", 0.5524, 0.9054, 0.1328], ["Y", 0.8959, 0.0563, 0.318], ["O", 0.1187, 0.3149, 0.6312], ["O", 0.4424, 0.9601, 0.3356], ["Y", 0.1183, 0.4228, 0.7025], ["Y", 0.4443, 0.5133, 0.2803], ["O", 0.0978, 0.0696, 0.8013], ["O", 0.9609, 0.6936, 0.626], ["O", 0.1387, 0.6075, 0.548], ["O", 0.4491, 0.7627, 0.3855], ["Y", 0.9648, 0.7253, 0.8327], ["O", 0.7653, 0.1384, 0.3411], ["O", 0.4448, 0.6001, 0.467], ["O", 0.9269, 0.4041, 0.3219], ["Y", 0.2545, 0.9148, 0.4006], ["O", 0.8305, 0.8001, 0.6817], ["Y", 0.127, 0.4138, 0.3143], ["Y", 0.9644, 0.8764, 0.6123], ["O", 0.4845, 0.8285, 0.5592], ["O", 0.8294, 0.4969, 0.4044], ["Y", 0.6677, 0.4308, 0.2413], ["Y", 0.8074, 0.3034, 0.3897], ["O", 0.2348, 0.2375, 0.4324], ["O", 0.2511, 0.8348, 0.6868], ["O", 0.0534, 0.0176, 0.3525], ["Y", 0.9454, 0.518, 0.5889], ["O", 0.3423, 0.113, 0.3764], ["O", 0.7459, 0.0697, 0.5627], ["O", 0.864, 0.2523, 0.8062], ["O", 0.8488, 0.4191, 0.2194], ["O", 0.47, 0.8237, 0.6628], ["O", 0.293, 0.8707, 0.5747], ["Y", 0.9212, 0.8655, 0.4115], ["Y", 0.3694, 0.3933, 0.4817], ["O", 0.7549, 0.6815, 0.4307], ["O", 0.1444, 0.9811, 0.566], ["O", 0.6183, 0.2287, 0.2513], ["Y", 0.8403, 0.409, 0.7753], ["O", 0.6149, 0.2659, 0.3695], ["Y", 0.2275, 0.2026, 0.3528], ["O", 0.3355, 0.0202, 0.4705], ["Y", 0.0722, 0.9085, 0.2943], ["Y", 0.2803, 0.6184, 0.4381], ["O", 0.0491, 0.5393, 0.7582], ["O", 0.4902, 0.1275, 0.6444], ["O", 0.8772, 0.2435, 0.4535], ["O", 0.5827, 0.6097, 0.3399], ["Y", 0.64, 0.4622, 0.3642], ["Y", 0.4203, 0.4768, 0.6391], ["O", 0.2691, 0.3583, 0.305], ["Y", 0.5663, 0.0041, 0.6112], ["O", 0.9946, 0.256, 0.2576], ["Y", 0.6308, 0.3324, 0.6791], ["O", 0.9278, 0.3337, 0.5666], ["O", 0.3745, 0.2804, 0.6182], ["Y", 0.4357, 0.5658, 0.7752], ["O", 0.8529, 0.726, 0.9009], ["Y", 0.3008, 0.7083, 0.6077], ["O", 0.5997, 0.4942, 0.6732], ["O", 0.6666, 0.3288, 0.492], ["O", 0.5269, 0.4108, 0.4317], ["Y", 0.548, 0.694, 0.5394], ["Y", 0.4945, 0.2066, 0.4421], ["O", 0.266, 0.7805, 0.4599], ["O", 0.5833, 0.6699, 0.6207], ["Y", 0.1664, 0.1752, 0.6069], ["O", 0.0501, 0.2397, 0.3633], ["O", 0.7924, 0.7914, 0.5635], ["O", 0.7245, 0.4075, 0.6045], ["O", 0.5113, 0.3628, 0.2972], ["O", 0.0266, 0.7901, 0.7578], ["Y", 0.7475, 0.1252, 0.7406], ["O", 0.8126, 0.5434, 0.8217], ["O", 0.3283, 0.4938, 0.704], ["O", 0.8664, 0.0265, 0.7586], ["O", 0.1603, 0.7922, 0.3268], ["O", 0.7518, 0.0322, 0.2546], ["Y", 0.4461, 0.9384, 0.5008], ["O", 0.659, 0.8443, 0.4793], ["Y", 0.1436, 0.4202, 0.554], ["O", 0.9087, 0.9092, 0.2649], ["O", 0.5892, 0.9456, 0.7699], ["O", 0.172, 0.5811, 0.3672], ["O", 0.1672, 0.2479, 0.531], ["O", 0.6736, 0.2548, 0.7417], ["Y", 0.7588, 0.7255, 0.2937], ["Y", 0.6589, 0.8268, 0.6721], ["Y", 0.4055, 0.8369, 0.7359], ["O", 0.7563, 0.889, 0.364], ["Y", 0.0455, 0.6732, 0.6989], ["Y", 0.7515, 0.2174, 0.5147], ["O", 0.9272, 0.7629, 0.3429], ["O", 0.184, 0.4317, 0.4712], ["Y", 0.7961, 0.2371, 0.2654], ["Y", 0.2819, 0.9886, 0.6359], ["Y", 0.8243, 0.9635, 0.525], ["O", 0.7183, 0.0352, 0.664], ["Y", 0.1613, 0.5512, 0.8201], ["O", 0.1155, 0.0078, 0.6693], ["O", 0.8238, 0.5152, 0.71], ["O", 0.3132, 0.5937, 0.2784], ["O", 0.5478, 0.1111, 0.5462], ["O", 0.8506, 0.0151, 0.8645], ["Y", 0.0516, 0.2359, 0.4461], ["O", 0.2638, 0.0933, 0.2768], ["Y", 0.9841, 0.9368, 0.737], ["Y", 0.8964, 0.1833, 0.6244], ["O", 0.7881, 0.5511, 0.2994], ["Y", 0.7431, 0.5323, 0.4798], ["O", 0.9152, 0.6183, 0.5254], ["Y", 0.7245, 0.6017, 0.6063], ["O", 0.5999, 0.7217, 0.7402], ["Y", 0.1897, 0.0781, 0.4901], ["Y", 0.3194, 0.7428, 0.3218], ["O", 0.389, 0.2353, 0.5086], ["Y", 0.6949, 0.8631, 0.8085], ["O", 0.5893, 0.5081, 0.543], ["O", 0.5882, 0.0701, 0.4435], ["Y", 0.5265, 0.2797, 0.5655], ["Y", 0.9656, 0.6007, 0.3454], ["O", 0.0885, 0.8724, 0.4486], ["O", 0.3309, 0.6747, 0.7845], ["O", 0.9764, 0.03, 0.468], ["O", 0.1112, 0.562, 0.65], ["Y", 0.9881, 0.181, 0.813], ["O", 0.3419, 0.5506, 0.5775], ["O", 0.809, 0.7653, 0.8016], ["O", 0.6249, 0.5907, 0.2356], ["O", 0.0971, 0.664, 0.8678], ["Y", 0.1246, 0.7726, 0.5181], ["O", 0.1537, 0.3811, 0.7956], ["Y", 0.6662, 0.5923, 0.8556], ["Y", 0.7281, 0.6202, 0.737], ["Y", 0.599, 0.7139, 0.4125], ["O", 0.9182, 0.2791, 0.6978], ["Y", 0.6044, 0.9756, 0.3771], ["O", 0.5689, 0.4984, 0.7884], ["O", 0.9528, 0.0491, 0.5979], ["O", 0.5625, 0.6856, 0.8471], ["Y", 0.4724, 0.1538, 0.3098], ["H", 0.0237, 0.2323, 0.2282], ["H", 0.9239, 0.4876, 0.2333], ["H", 0.2725, 0.142, 0.2469], ["H", 0.7668, 0.9927, 0.2262], ["H", 0.1148, 0.6807, 0.9033], ["H", 0.8984, 0.9823, 0.8808], ["H", 0.8534, 0.8041, 0.9071], ["H", 0.187, 0.1049, 0.8065]]}, "definitions": "The barrier for holes is the channel's valence edge less the insulator's, and that for electrons is the insulator's conduction edge less the channel's. By our own rule, the glass's valence edge passes over one filled level for every 20 anions, which in oxides usually puts it 0.2 to 0.7 eV under the highest, and with nitrogen can put it further. Its conduction edge passes over up to as many empty levels that are spread over fewer than ten atoms.", "run_times": ["r²SCAN and HSE06 on the channel in our DFT code, 2 runs (3 to 12 atoms): 17 to 235 s each on 16 vCPUs (AMD EPYC, Intel Xeon).", "melt, quench and vibrations of the glass with PET-MAD, 6 runs (100 atoms): 794 to 1,457 s each on 4 vCPUs (AMD EPYC, Intel Xeon).", "r²SCAN relaxation of the glass in our DFT code, 6 runs (100 atoms): 71 to 793 s each on 16 vCPUs (AMD EPYC, Intel Xeon).", "levels of the glass in our DFT code, once with HSE06 and twice with dielectric-dependent PBE0, 6 runs (100 atoms): 268 to 374 s each on 16 vCPUs (AMD EPYC, Intel Xeon).", "melt and quench of the film with PET-MAD, 16 runs (147 atoms): 976 to 3,776 s each on 4 vCPUs (AMD EPYC, Intel Xeon).", "relaxation of the sheet on the film with PET-MAD and D3, 16 runs (183 atoms): 474 to 769 s each on 4 vCPUs (AMD EPYC).", "r²SCAN+rVV10 relaxation of the stack in our DFT code, 15 runs (183 atoms): 103 to 216 s each on 16 vCPUs (AMD EPYC, Intel Xeon).", "r²SCAN+rVV10 relaxation of the stack in our DFT code, with no result as it stopped with an error, 2 runs: 3,392 to 3,500 s each on 16 vCPUs (AMD EPYC)."]}